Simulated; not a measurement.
{"formula": "Ir2Cd3H12", "space_group": "P1", "property": "spin–orbit splittings at the band edges", "method": {"name": "r²SCAN with spin–orbit coupling", "program": "dft", "known_error": "In our tests on 11 semiconductors with no atom heavier than tellurium, r²SCAN's split-off energies were typically 5% under the measured ones (in Carrier and Wei, arXiv:cond-mat/0403409), while its gaps are usually too narrow, and its spin splittings have had only one test against measurement (Sakano et al., arXiv:1205.3005)."}, "notes": ["The bands, and so the gap, were made self-consistent with spin–orbit coupling, with no atom moved.", "Coordinates of k are in the reciprocal axes of the conventional cell.", "The remaining notes are on the crystal's structure and ground state.", "The gap in r²SCAN is typically 20 to 30% too narrow, by our tests."], "values": {"r²SCAN_gap_without_the_coupling_eV": 2.93, "r²SCAN_gap_with_the_coupling_eV": 2.91, "valence_top_at": "near k = (0.01, −0.03, 0.06)", "conduction_bottom_at": "near k = (0.06, 0.52, −0.03)", "valence_spin_splitting_meV": 35, "valence_spin_splitting_coefficient_α_eV_Å": 0.3, "conduction_spin_splitting_meV": 13, "conduction_spin_splitting_coefficient_α_eV_Å": 0.1}, "structure": {"cell": {"a": 4.71, "b": 4.955, "c": 8.784, "alpha": 75.89, "beta": 88.63, "gamma": 60.55}, "sites": [["Ir", "1a", 0, 0, 0], ["Ir", "1a", 0.4747, 0.1172, 0.4865], ["Cd", "1a", 0.1528, 0.7753, 0.473], ["Cd", "1a", 0.3509, 0.3168, 0.1384], ["Cd", "1a", 0.5223, -0.0289, 0.8229], ["H", "1a", 0.0359, 0.2727, 0.8598], ["H", "1a", -0.013, 0.1935, 0.1326], ["H", "1a", 0.1352, 0.227, 0.3766], ["H", "1a", 0.1967, 0.3259, 0.594], ["H", "1a", 0.3937, 0.7603, 0.0652], ["H", "1a", 0.5137, 0.4083, 0.3671], ["H", "1a", 0.5273, 0.7763, 0.6124], ["H", "1a", 0.6145, 0.2887, 0.9332], ["H", "1a", 0.693, 0.8774, 0.3754], ["H", "1a", 0.7706, 0.0929, 0.5956], ["H", "1a", 0.8911, 0.787, 0.1381], ["H", "1a", 1.0322, 0.7889, 0.8725]], "relaxed_in": "r²SCAN", "starting_structure": "a guess, made by putting other elements into another crystal's structure, and relaxing or resizing it with learned potentials"}, "ground_state": {"method": "r²SCAN", "program": "dft", "energy_above_hull_meV_per_atom": 0, "magnetic_order": "none"}, "notes_on_the_results": {"notes": ["Without the coupling, neither edge is a threefold level that lies clear of the other bands, so no split-off energy is given.", "Spins at the valence edge: the band's two branches lie 35 meV apart. The edge lies 0.082 Å⁻¹ from Γ, where time reversal makes them meet, and 9.0 meV higher than the band there. Near Γ they part by 2αk, with a linear coefficient α of 0.30 eV Å roughly along [3 −1 0], 0.17 roughly along [0 3 −2], and 0.06 at right angles to both. The edge's offset is partly in a direction with less splitting, and parts the levels only as 0.060 Å⁻¹ would at the largest α. The spins mix Rashba's pattern with a radial one. Their component along any one axis makes up at most 76% of their squared length, with each direction of k weighted by its splitting squared. Rashba's pattern makes up 32% of the spins' squared length, with the same weights.", "Spins at the conduction edge: the band's two branches lie 13 meV apart. The edge lies 0.089 Å⁻¹ from the zone-boundary point k = (0, 0.5, 0), where time reversal makes them meet, and 2.6 meV lower than the band there. Near that point they part by 2αk, with a linear coefficient α of 0.10 eV Å roughly along [3 2 −2], 0.05 roughly along [3 1 2], and next to nothing at right angles to both. The spins mix Rashba's pattern with Dresselhaus's. Their component along any one axis makes up at most 79% of their squared length, with each direction of k weighted by its splitting squared. Rashba's pattern makes up 81% of the spins' squared length, with the same weights."]}, "run_times": {"this_property": ["r²SCAN+SOC single point with band energies (17 atoms, 60 k-points, with a search for the band edges over many further k-points): 30 s on 16 vCPUs (AMD EPYC)."]}}